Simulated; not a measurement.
{"formula": "NiPt2Sn4", "space_group": "C2/m", "property": "electric field gradients and quadrupole couplings", "method": {"name": "r²SCAN", "program": "our DFT code", "known_error": "These runs use's own PAW data, which differ from the ground state's."}, "notes": ["The gradients are for atoms at rest. Vzz is the tensor's principal value of largest size. A coupling is the size of eQVzz/h, for the isotope's tabulated quadrupole moment Q (Stone, IAEA, INDC(NDS)-0833, 2021). A site's number counts its element's sites in the structure's order.", "Spin–orbit coupling is left out, which can move the gradients at and beside Pt and Sn. In our tests it moved some heavy elements' by next to nothing, and Bi's in Bi₂Se₃ by over half.", "We haven't compared a gradient at Pt with measurement, so the known error doesn't cover it."], "caution": "Some of these results are doubtful; see the notes after them.", "structure": {"cell": {"a": 12.793, "b": 3.941, "c": 6.615, "beta": 120.25}, "sites": [["Ni", "2a", 0, 0, 0], ["Pt", "4i", 0.2469, 0, 0.2607], ["Sn", "4i", 0.106, 0, 0.4604], ["Sn", "4i", 0.3795, 0, 0.0498]], "relaxed_in": "r²SCAN", "starting_structure": "a calculated one from the Alexandria database"}, "values": {"sites": {"Ni": {"Vzz_1e21_V_per_m2": -3.74, "asymmetry": 0.32, "isotope": "61Ni", "quadrupole_coupling_size_MHz": 14.7, "highest_NQR_line_MHz": 7.45}, "Pt": {"Vzz_1e21_V_per_m2": -22.2, "asymmetry": 0.01, "Vzz_axis": "towards a neighbouring Ni"}, "Sn1": {"Vzz_1e21_V_per_m2": 9.95, "asymmetry": 0.36}, "Sn2": {"Vzz_1e21_V_per_m2": 13.6, "asymmetry": 0.15}}}, "ground_state": {"method": "r²SCAN", "program": "our DFT code", "energy_above_hull_meV_per_atom": 56, "magnetic_order": "none"}, "notes_on_the_results": {"notes": ["By Löwdin's projections in our DFT code, Pt's d orbitals hold 9.07 electrons, and dxy + dx²−y² − (dxz + dyz)/2 − dz² is +0.04, with z along the axis of Vzz. These counts move charge from anions to cations, so they compare only between sites with like neighbours, and to about 0.03 electron. A positive imbalance makes Vzz more positive, but uneven p orbitals, which aren't counted, often outweigh it.", "The gradient at Pt is what is left of large parts that cancel.", "The gradient at Ni is less sure than the known error says. In our repeats of gradients over 0.3 × 10²¹ V/m² that passed our other checks, our DFT code's and VASP's sizes differed by over a quarter at 17 of 48 sites of Ni, against 4% of the sites of most other elements.", "At Ni, Sn1 and Sn2, a coarser mesh of k-points may change the gradient by up to a quarter, or by 0.04 × 10²¹ V/m² where it is small.", "The remaining notes are on the crystal's structure and ground state.", "Another structure of this formula, one from Alexandria in space group R-3m, lies 29 meV per atom below the crystal."]}, "run_times": {"this_property": ["Our DFT code, r²SCAN single point with electric field gradients (7 atoms, 3,000 k-points): 31 s on 16 vCPUs (Intel Xeon).", "Our DFT code, r²SCAN single point with electric field gradients on a coarser k-mesh as a check (7 atoms, 1,296 k-points): 75 s on 4 vCPUs (Intel Xeon).", "Our DFT code, r²SCAN single point (7 atoms, 648 k-points): 10 s on 16 vCPUs (AMD EPYC).", "Together these used 16 vCPU-minutes."]}}